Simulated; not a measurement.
{"formula": "K3Cr(PO4)2", "space_group": "C2/m", "property": "magnetic ground state among collinear orders", "method": {"name": "r²SCAN+U (U = 1 eV on Cr)", "program": "dft", "known_error": "On oxides and halides with a U in our tests, it told rightly whether a magnet has a net moment or is an antiferromagnet in 158 of 184, missed measured ordered moments by 0.3 μB on average, and gave an order to 10 of 11 that really have none. Its competing phases and elements may have used any of our builds. Put on one zero, their energies agreed within 0.13 meV per atom in nine of ten, but about one magnetic run in fifty ended in another state."}, "notes": ["The moments are spins alone, and a site's is that within a sphere whose radius is about 0.4 of its atom's shortest bond.", "In our tests on oxides, the gap in r²SCAN with a U missed measured ones by 0.5 eV on average, and was about as often too wide as too narrow."], "caution": "Some of these results are doubtful; see the notes after them.", "structure": {"cell": {"a": 9.001, "b": 5.31, "c": 7.736, "beta": 90.7}, "sites": [["K", "2a", 0, 0, 0], ["K", "4i", 0.3076, 0, 0.2311], ["Cr", "2c", 0, 0, 0.5], ["P", "4i", 0.3468, 0, 0.7021], ["O", "4i", 0.2127, 0, 0.5781], ["O", "4i", 0.2975, 0, 0.8895], ["O", "8j", 0.0551, 0.262, 0.3261]], "relaxed_in": "r²SCAN+U (U = 1 eV on Cr)", "starting_structure": "a calculated one, made by putting other elements into a structure from the Materials Project or the Crystallography Open Database and relaxing it with the learned potential PET-OMat"}, "values": {"magnetic_order": "antiferromagnetic", "kind_of_order_is_decided_in_this_method": true, "net_moment_μB_per_formula_unit": 0.0, "site_moments_μB": {"Cr": [2.46, -2.46]}, "list_of_orders": [{"order": "the ground state's order (spins opposed in half of the Cr–Cr pairs at 5.23 Å and all at 7.74 Å)", "energy_meV_per_magnetic_atom": -2.8}, {"order": "spins opposed in half of the Cr–Cr pairs at 5.23 Å and none at 7.74 Å", "energy_meV_per_magnetic_atom": -2.8}, {"order": "spins opposed in all of the Cr–Cr pairs at 5.23 Å and all at 7.74 Å", "energy_meV_per_magnetic_atom": 0.0}, {"order": "spins opposed in all of the Cr–Cr pairs at 5.23 Å and none at 7.74 Å", "energy_meV_per_magnetic_atom": 0.0}, {"order": "parallel spins", "energy_meV_per_magnetic_atom": 0}]}, "ground_state": {"method": "r²SCAN+U", "program": "dft", "energy_above_hull_meV_per_atom": 0}, "notes_on_the_results": {"notes": ["By their coarse meshes of k-points, the list's energies can be several meV off.", "Spins are opposed in half of the Cr–Cr pairs at 5.23 Å and in all at 5.31 Å. The spins form alternating (1 1 −1) layers, 3.9 Å apart.", "This is the lowest state found from seven collinear starts. The list's distances and energies, per Cr, are from rougher runs with fewer k-points, on the structure relaxed from parallel spins. With the full k-points, and relaxed only where that promised a gain, this state lies 2.8 meV per Cr below parallel spins. Relaxing this order promised next to no gain, so its structure is the one to which the parallel start relaxed. The list leaves out further states, from 0.0 up."]}}